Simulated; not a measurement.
{"formula": "Ca3Cu2In3", "space_group": "C2/m", "property": "Bader charges", "method": {"name": "r²SCAN, with Bader's analysis of the density", "program": "our DFT code", "known_error": "In our tests on over 100 crystals, our DFT code's and VASP's mean charges of an element differed by 0.01 e in the median, and by about 0.3 e at most, in perchlorates, where our DFT code's match a calculation with all the electrons."}, "notes": ["Sites are numbered by element in the order of the structure's list, and are given only where an element's atoms differ by 0.05 e or more.", "A Bader charge is not an oxidation state: in a salt it's usually smaller, and in an alloy it also counts how the atoms share the space.", "Our own script averages the atoms' charges, and gives any maximum of the density on a bond between two like atoms of a non-metal or metalloid to those atoms.", "Electrons between the atoms, as in an electride, count as an atom's unless the density has a maximum there."], "structure": {"cell": {"a": 17.363, "b": 4.342, "c": 5.29, "beta": 100.6}, "sites": [["Ca", "2a", 0, 0, 0], ["Ca", "4i", 0.1572, 0, 0.5778], ["Cu", "4i", 0.227, 0, 0.0995], ["In", "2d", 0, 0.5, 0.5], ["In", "4i", 0.3587, 0, 0.9165]], "relaxed_in": "r²SCAN", "starting_structure": "a calculated one from the Alexandria database"}, "values": {"mean_charges_e": {"Ca": 1.34, "Cu": -0.72, "In": -0.86}, "charges_of_unlike_sites_e": {"In1": -1.12, "In2": -0.74}, "mean_basin_volumes_Å3": {"Ca": 15.5, "Cu": 21.1, "In": 35.8}}, "ground_state": {"method": "r²SCAN", "program": "our DFT code", "energy_above_hull_meV_per_atom": 56, "magnetic_order": "none"}, "run_times": {"this_property": ["Our DFT code, r²SCAN single point with Bader charges (8 atoms, 480 k-points): 9 s on 16 vCPUs (AMD EPYC)."]}}